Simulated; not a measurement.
{"subject": "Diffusion of the Ti interstitial along the Σ9 (221)[1-10] symmetric tilt boundary of TiN (rock salt)", "series": ["Interstitials diffusing along the Σ9 (221)[1-10] symmetric tilt boundary of TiN (rock salt), in which the moving element changes", "Diffusion of the Ti interstitial along grain boundaries of TiN (rock salt), in which the boundary changes"], "method": "Plane-wave PAW r²SCAN, at a cutoff of 510 eV, with no spin–orbit coupling, zero-point energy, tunnelling or entropy. The periodic cell has 272 sites and one defect, 10.8 Å from its images. Its size is fixed, as are the atoms at its second boundary, 12.6 Å away. The perfect crystal's cell has 128 sites, and meshes that are about as dense. The perfect crystal's lowest form was also relaxed in r²SCAN in a cell of 432 sites. That changes its lowest energy by -0.22 eV in r²SCAN, and the segregation energies count from there. PBEsol and RPBE take r²SCAN's change. The perfect crystal's barriers are still the smaller cell's. A learned potential proposed the defect's forms and the hops between them, some of several atoms at once, within about 4.5 Å of the boundary. An optimiser of ours then relaxed on r²SCAN's forces the forms that might be lowest, and the forms and saddles of the lowest routes, aiming at 0.03 eV/Å, on 4 k-points and with a Gaussian smearing of 0.25 eV. Those runs had no spin. Hops in which atoms pass from site to site in a ring round the cell were left out. Each relaxed hop was traced from end to end, in steps that move no atom by more than about 1 Å, so a short one may have no points but its ends and its top. No frequencies were calculated. Each energy is a single point on 24 k-points, with a search for lower electronic states, extrapolated from a smearing of 0.15 eV. There the program solves a few k-points and interpolates to the rest, and the search's trials take a coarser mesh. The other methods are such single points on r²SCAN's deciding structures, on 24 k-points, scaled to their own volume of TiN: PBEsol (480 eV, lengths × 0.9931) and RPBE (480 eV, lengths × 1.01). Lengths, charges and moments are r²SCAN's. A route is a chain of hops that carries the defect on without end, at least partly along the named direction, and its migration barrier is its highest point over that defect's lowest form. Of the host's atoms only Ti was sent from site to site, so forms and routes with antisites weren't sought, though any that turned up count. They could raise or lower the barrier. The clean boundary has the crystal's composition, and a strongly bound defect may mean that a real one doesn't. Each migration barrier counts from the lowest state in its own cell, so where the boundary binds the mover it can have a higher one than the crystal and still carry more.", "known_errors": "In random cases without a gap, a second search, twice as hard and on another potential, changed the easiest direction's value by 0.03 eV on average (2% of the mean value), and by over 0.1 eV in 4 of 32, and the other direction's by 0.02 eV on average (1% of the mean value), and by over 0.1 eV in 3 of 32. In tests, mostly of metals' grain boundaries, a new search in a cell of about twice the area changed the easiest direction's value by 0.15 eV on average (8% of the mean value), and by over 0.1 eV in 7 of 12, and the other direction's by 0.13 eV on average (6% of the mean value), and by over 0.1 eV in 3 of 11. One ordered boundary or interface at 0 K isn't a real one, which is more disordered and has many routes. ", "lab_check": "Too few measurements could be compared to pass or fail our migration barriers in conducting compounds. The mean error of r²SCAN was 1.56 eV for 3 loosely measured activation energies of guests in films of TiN (205% of their size, with all of ours too high). Such measurements disagree widely, and a film may have open gaps between its grains.", "clean_boundary": {"method": "r²SCAN", "crystal": "rock salt", "sigma": 9, "disorientation_deg": 38.94, "energy_J_m2": 2.4, "excess_volume_A": 0.6, "roomiest_hole_radius_A": 1.98, "roomiest_hole_radius_in_the_bulk_A": 1.83, "repeat_in_coincidence_cells": 2, "found_by": "A search of 5,439 trials on interatomic potentials, ranked by the learned PET-MAD, varied the grains' slide, the boundary's number of atoms and its repeat, at the crystal's composition. r²SCAN relaxed the lowest candidates, and this is the lowest of those that ended soundly, or the simplest that ties with it. Another form lies within 3% of its energy."}, "in_the_perfect_crystal": [{"defect": "the Ti interstitial", "searched": {"PET-MAD": {"starts": 39, "forms": 3, "paths": 180}, "r²SCAN": {"forms": 3, "paths": 6, "further_tops_looked_at": 12}}, "forms": [{"form": "A", "Ti_atom_farthest_off_a_site": {"neighbours_A": {"N": [1.9, 1.9, 1.9, 1.91], "Ti": [2.27, 2.28, 2.28, 2.28]}, "next_atom_beyond_those_A": 3.55, "Voronoi_volume_A3": 7.6, "from_the_nearest_Ti_site_A": 1.82, "Bader_charge_e": 1.38}, "host_atoms_well_off_their_sites": 1, "over_the_lowest_form_eV": {"r²SCAN": 0.0}}, {"form": "B", "Ti_atom_farthest_off_a_site": {"neighbours_A": {"N": [1.92, 1.92, 1.92], "Ti": [1.95]}, "next_atom_beyond_those_A": 2.47, "Voronoi_volume_A3": 9.2, "from_the_nearest_Ti_site_A": 0.98, "Bader_charge_e": 1.12, "moment_muB": 0.16}, "host_atoms_well_off_their_sites": 2, "over_the_lowest_form_eV": {"r²SCAN": 0.07}}], "main_hops": [{"hop": 1, "between_forms": ["A", "B"], "atoms_that_move_A": [["Ti", 0.85]], "Ti_at_the_top": {"neighbours_A": {"N": [1.9, 1.9, 1.91, 2.13], "Ti": [2.09, 2.34, 2.36, 2.36]}, "next_atom_beyond_those_A": 3.25, "Voronoi_volume_A3": 8.2, "Bader_charge_e": 1.27}, "top_over_its_two_ends_eV": {"r²SCAN": [0.16, 0.09]}, "top_over_the_lowest_form_eV": {"r²SCAN": 0.16}}], "lowest_route_in_any_direction": {"hops_in_a_repeat": 4, "repeat_A": 5.98, "highest_hop": 1, "migration_barrier_eV": {"r²SCAN": 0.16, "PBEsol": 0.09, "RPBE": 0.15}}}], "at_the_boundary": [{"defect": "the Ti interstitial", "searched": {"PET-MAD": {"starts": 181, "forms": 99, "paths": 683}, "r²SCAN": {"forms": 30, "paths": 9, "further_tops_looked_at": 20}}, "forms": [{"form": "A", "Ti_atom_farthest_off_a_site": {"height_A": 1.17, "neighbours_A": {"N": [1.93, 1.96, 2.03, 2.22], "Ti": [2.34]}, "next_atom_beyond_those_A": 2.67, "Voronoi_volume_A3": 10.8, "from_the_nearest_Ti_site_A": 1.98, "Bader_charge_e": 1.25}, "host_atoms_well_off_their_sites": 3, "over_the_lowest_form_eV": {"r²SCAN": 0.0}}, {"form": "B", "Ti_atom_farthest_off_a_site": {"height_A": 1.18, "neighbours_A": {"N": [1.95, 1.95, 2.03, 2.18], "Ti": [2.34]}, "next_atom_beyond_those_A": 2.62, "Voronoi_volume_A3": 10.6, "from_the_nearest_Ti_site_A": 1.99, "Bader_charge_e": 1.15}, "host_atoms_well_off_their_sites": 2, "over_the_lowest_form_eV": {"r²SCAN": 0.08}}, {"form": "C", "Ti_atom_farthest_off_a_site": {"height_A": 1.18, "neighbours_A": {"N": [1.95, 1.95, 2.03, 2.18], "Ti": [2.34]}, "next_atom_beyond_those_A": 2.62, "Voronoi_volume_A3": 10.6, "from_the_nearest_Ti_site_A": 1.99, "Bader_charge_e": 1.15}, "host_atoms_well_off_their_sites": 4, "over_the_lowest_form_eV": {"r²SCAN": 0.11}}, {"form": "D", "Ti_atom_farthest_off_a_site": {"height_A": 1.18, "neighbours_A": {"N": [1.95, 1.96, 2.02, 2.19], "Ti": [2.34]}, "next_atom_beyond_those_A": 2.62, "Voronoi_volume_A3": 10.6, "from_the_nearest_Ti_site_A": 1.99, "Bader_charge_e": 1.13}, "host_atoms_well_off_their_sites": 1, "over_the_lowest_form_eV": {"r²SCAN": 0.13}}, {"form": "E", "Ti_atom_farthest_off_a_site": {"height_A": 1.18, "neighbours_A": {"N": [1.95, 1.96, 2.02, 2.19], "Ti": [2.34]}, "next_atom_beyond_those_A": 2.62, "Voronoi_volume_A3": 10.6, "from_the_nearest_Ti_site_A": 1.99, "Bader_charge_e": 1.12}, "host_atoms_well_off_their_sites": 5, "over_the_lowest_form_eV": {"r²SCAN": 0.19}}, {"form": "F", "Ti_atom_farthest_off_a_site": {"height_A": 1.17, "neighbours_A": {"N": [1.95, 1.96, 2.03, 2.23], "Ti": [2.34]}, "next_atom_beyond_those_A": 2.63, "Voronoi_volume_A3": 10.7, "from_the_nearest_Ti_site_A": 1.98, "Bader_charge_e": 1.1}, "host_atoms_well_off_their_sites": 4, "over_the_lowest_form_eV": {"r²SCAN": 0.19}}, {"form": "G", "Ti_atom_farthest_off_a_site": {"height_A": 1.17, "neighbours_A": {"N": [1.93, 1.97, 2.01, 2.19], "Ti": [2.35]}, "next_atom_beyond_those_A": 2.66, "Voronoi_volume_A3": 10.7, "from_the_nearest_Ti_site_A": 1.98, "Bader_charge_e": 1.22}, "host_atoms_well_off_their_sites": 6, "over_the_lowest_form_eV": {"r²SCAN": 0.24}}, {"form": "H", "Ti_atom_farthest_off_a_site": {"height_A": 1.17, "neighbours_A": {"N": [1.93, 1.96, 2.02, 2.2], "Ti": [2.34]}, "next_atom_beyond_those_A": 2.67, "Voronoi_volume_A3": 10.7, "from_the_nearest_Ti_site_A": 1.98, "Bader_charge_e": 1.26}, "host_atoms_well_off_their_sites": 2, "over_the_lowest_form_eV": {"r²SCAN": 0.3}}, {"form": "I", "Ti_atom_farthest_off_a_site": {"height_A": 0.29, "neighbours_A": {"N": [1.95, 1.95, 2.05]}, "next_atom_beyond_those_A": 2.41, "Voronoi_volume_A3": 10.9, "from_the_nearest_Ti_site_A": 2.12, "Bader_charge_e": 1.11}, "host_atoms_well_off_their_sites": 2, "over_the_lowest_form_eV": {"r²SCAN": 0.36}}, {"form": "J", "Ti_atom_farthest_off_a_site": {"height_A": 0.15, "neighbours_A": {"N": [1.9, 1.9, 2.01]}, "next_atom_beyond_those_A": 2.44, "Voronoi_volume_A3": 10.9, "from_the_nearest_Ti_site_A": 2.19, "Bader_charge_e": 1.12}, "host_atoms_well_off_their_sites": 2, "over_the_lowest_form_eV": {"r²SCAN": 0.51}}, {"form": "K", "Ti_atom_farthest_off_a_site": {"height_A": 0.07, "neighbours_A": {"N": [1.9, 1.92, 2.01]}, "next_atom_beyond_those_A": 2.5, "Voronoi_volume_A3": 10.9, "from_the_nearest_Ti_site_A": 2.3, "Bader_charge_e": 1.01}, "host_atoms_well_off_their_sites": 1, "over_the_lowest_form_eV": {"r²SCAN": 0.64}}, {"form": "L", "Ti_atom_farthest_off_a_site": {"height_A": 0.07, "neighbours_A": {"N": [1.9, 1.92, 2.0]}, "next_atom_beyond_those_A": 2.51, "Voronoi_volume_A3": 11.0, "from_the_nearest_Ti_site_A": 2.31, "Bader_charge_e": 1.06}, "host_atoms_well_off_their_sites": 2, "over_the_lowest_form_eV": {"r²SCAN": 0.92}}, {"form": "M", "Ti_atom_farthest_off_a_site": {"height_A": 0.03, "neighbours_A": {"N": [1.91, 1.91, 2.0]}, "next_atom_beyond_those_A": 2.52, "Voronoi_volume_A3": 11.0, "from_the_nearest_Ti_site_A": 2.34, "Bader_charge_e": 1.03}, "host_atoms_well_off_their_sites": 2, "over_the_lowest_form_eV": {"r²SCAN": 1.09}}, {"form": "N", "Ti_atom_farthest_off_a_site": {"height_A": 0.31, "neighbours_A": {"N": [1.94, 1.97, 1.98]}, "next_atom_beyond_those_A": 2.46, "Voronoi_volume_A3": 11.2, "from_the_nearest_Ti_site_A": 2.15, "Bader_charge_e": 1.26}, "host_atoms_well_off_their_sites": 3, "over_the_lowest_form_eV": {"r²SCAN": 2.3}}], "main_hops": [{"hop": 1, "between_forms": ["M", "K"], "atoms_that_move_A": [["Ti", 1.52]], "Ti_at_the_top": {"height_A": 0.35, "neighbours_A": {"N": [2.09, 2.18, 2.29, 2.31, 2.51]}, "next_atom_beyond_those_A": 2.93, "Voronoi_volume_A3": 12.8, "Bader_charge_e": 1.43}, "top_over_its_two_ends_eV": {"r²SCAN": [0.05, 0.5]}, "top_over_the_lowest_form_eV": {"r²SCAN": 1.14}}, {"hop": 2, "between_forms": ["K", "L"], "atoms_that_move_A": [["Ti", 1.56]], "Ti_at_the_top": {"height_A": 0.1, "neighbours_A": {"N": [2.1, 2.24, 2.38, 2.53, 2.55, 2.65]}, "next_atom_beyond_those_A": 2.72, "Voronoi_volume_A3": 12.9, "Bader_charge_e": 1.41}, "top_over_its_two_ends_eV": {"r²SCAN": [0.64, 0.36]}, "top_over_the_lowest_form_eV": {"r²SCAN": 1.28}}, {"hop": 3, "between_forms": ["K", "I"], "atoms_that_move_A": [["N", 1.75]], "N_at_the_top": {"height_A": 0.12, "neighbours_A": {"Ti": [1.94, 1.98]}, "next_atom_beyond_those_A": 2.41, "Voronoi_volume_A3": 11.8, "Bader_charge_e": -1.73}, "top_over_its_two_ends_eV": {"r²SCAN": [1.03, 1.31]}, "top_over_the_lowest_form_eV": {"r²SCAN": 1.66}}, {"hop": 4, "between_forms": ["K", "J"], "atoms_that_move_A": [["N", 1.79]], "N_at_the_top": {"height_A": 0.07, "neighbours_A": {"Ti": [1.92, 2.01]}, "next_atom_beyond_those_A": 2.35, "Voronoi_volume_A3": 11.4, "Bader_charge_e": -1.74}, "top_over_its_two_ends_eV": {"r²SCAN": [1.15, 1.28]}, "top_over_the_lowest_form_eV": {"r²SCAN": 1.79}}, {"hop": 5, "between_forms": ["I", "N"], "atoms_that_move_A": [["Ti", 2.32]], "Ti_at_the_top": {"height_A": 0.83, "neighbours_A": {"N": [1.95, 2.06, 2.1]}, "next_atom_beyond_those_A": 2.5, "Voronoi_volume_A3": 11.9, "Bader_charge_e": 1.3}, "top_over_its_two_ends_eV": {"r²SCAN": [2.78, 0.84]}, "top_over_the_lowest_form_eV": {"r²SCAN": 3.13}}, {"hop": 6, "between_forms": ["N", "J"], "atoms_that_move_A": [["Ti", 2.38]], "Ti_at_the_top": {"height_A": 0.88, "neighbours_A": {"N": [1.96, 2.08, 2.09]}, "next_atom_beyond_those_A": 2.47, "Voronoi_volume_A3": 12.0, "Bader_charge_e": 1.29}, "top_over_its_two_ends_eV": {"r²SCAN": [0.85, 2.64]}, "top_over_the_lowest_form_eV": {"r²SCAN": 3.15}}, {"hop": 7, "between_forms": ["L", "H"], "atoms_that_move_A": [["Ti", 2.63], ["Ti", 2.6]], "Ti_at_the_top": {"height_A": 0.89, "neighbours_A": {"N": [1.82, 1.93]}, "next_atom_beyond_those_A": 2.29, "Voronoi_volume_A3": 11.3, "Bader_charge_e": 1.21}, "top_over_its_two_ends_eV": {"r²SCAN": [2.72, 3.34]}, "top_over_the_lowest_form_eV": {"r²SCAN": 3.64}}, {"hop": 8, "between_forms": ["D", "M"], "atoms_that_move_A": [["Ti", 3.16], ["Ti", 2.84]], "Ti_at_the_top": {"height_A": 0.49, "neighbours_A": {"N": [1.99, 2.08, 2.21, 2.3, 2.42], "Ti": [2.48, 2.5, 2.54]}, "next_atom_beyond_those_A": 2.69, "Voronoi_volume_A3": 10.6, "Bader_charge_e": 1.32, "moment_muB": 0.34}, "top_over_its_two_ends_eV": {"r²SCAN": [4.8, 3.84]}, "top_over_the_lowest_form_eV": {"r²SCAN": 4.92}}], "lowest_route_along_[1-10]": {"hops_in_a_repeat": 8, "repeat_A": {"[1-10]": 5.98, "[11-4]": 0.0}, "highest_hop": 6, "migration_barrier_eV": {"r²SCAN": 3.15, "PBEsol": 3.33, "RPBE": 2.89}}, "lowest_route_along_[11-4]": {"hops_in_a_repeat": 5, "repeat_A": {"[1-10]": 0.0, "[11-4]": 8.98}, "highest_hop": 8, "migration_barrier_eV": {"r²SCAN": 4.92, "PBEsol": 5.04, "RPBE": 4.71}}}], "result": {"in the perfect crystal": {"migration_barrier_eV": {"r²SCAN": 0.16, "PBEsol": 0.09, "RPBE": 0.15}}, "along [1-10]": {"migration_barrier_eV": {"r²SCAN": 3.15, "PBEsol": 3.33, "RPBE": 2.89}}, "along [11-4]": {"migration_barrier_eV": {"r²SCAN": 4.92, "PBEsol": 5.04, "RPBE": 4.71}}, "segregation_energy_eV_negative_if_bound": {"r²SCAN": -9.05, "PBEsol": -9.04, "RPBE": -8.33}, "easiest_top_over_the_lowest_state_in_the_perfect_crystal_eV": {"r²SCAN": -5.9, "PBEsol": -5.71, "RPBE": -5.44}, "easiest_direction_less_the_perfect_crystal_eV": {"r²SCAN": 2.99, "PBEsol": 3.24, "RPBE": 2.74}, "agreement": "The methods agree on the sign. In r²SCAN, PBEsol and RPBE the migration barrier is higher along the boundary. They span 0.50 eV, or 15% of the largest.", "with_the_segregation_energy_counted": {"about": "That difference plus the segregation energy is the change in the activation energy of the flux that this defect carries, while it's dilute and in equilibrium with the perfect crystal. A strongly bound one soon fills its sites, and then gains less. Another defect may carry more.", "easiest_direction_less_the_perfect_crystal_eV": {"r²SCAN": -6.06, "PBEsol": -5.8, "RPBE": -5.6}, "agreement": "The methods agree on the sign. In r²SCAN, PBEsol and RPBE that flux has a lower activation energy along the boundary. They span 0.46 eV, or 8% of the largest."}, "log10_rates": {"about": "The common logarithm of (kT/h) exp(−E/kT), per second, with that migration barrier as E. The prefactor is assumed, and entropies and correlation are left out, so it may be off by a few powers of ten. It's for a defect that is already there.", "at_100_C": {"easiest direction": {"r²SCAN": -29.7, "PBEsol": -32.1, "RPBE": -26.1, "spread": 6.0}, "perfect crystal": {"r²SCAN": 10.7, "PBEsol": 11.7, "RPBE": 10.9, "spread": 1.0}}, "at_400_C": {"easiest direction": {"r²SCAN": -10.4, "PBEsol": -11.8, "RPBE": -8.5, "spread": 3.3}, "perfect crystal": {"r²SCAN": 11.9, "PBEsol": 12.5, "RPBE": 12.0, "spread": 0.6}}}}, "structures": {"of": "the Ti interstitial, at the boundary, relaxed in r²SCAN", "cell_A": [[5.9852, 8.9778, 0.0], [-5.9852, 8.9778, 0.0], [0.0, 0.0, 25.1894]], "boundary_at_z_A": 12.59, "symbols": "N N N N N N N N N N N N N N N N Ti Ti Ti Ti Ti Ti Ti Ti Ti Ti Ti Ti Ti Ti Ti Ti N N N N N N N N N N N N N N N N N N N N N N N N N N N N N N N N N N N N N N N N N N N N N N N N N N N N N N N N N N N N N N N N N N N N N N N N N N N N N N N N N N N N N N N N N N N N N N N N N N N N N N N N N N N N N N N N N N N N N N N N Ti Ti Ti Ti Ti Ti Ti Ti Ti Ti Ti Ti Ti Ti Ti Ti Ti Ti Ti Ti Ti Ti Ti Ti Ti Ti Ti Ti Ti Ti Ti Ti Ti Ti Ti Ti Ti Ti Ti Ti Ti Ti Ti Ti Ti Ti Ti Ti Ti Ti Ti Ti Ti Ti Ti Ti Ti Ti Ti Ti Ti Ti Ti Ti Ti Ti Ti Ti Ti Ti Ti Ti Ti Ti Ti Ti Ti Ti Ti Ti Ti Ti Ti Ti Ti Ti Ti Ti Ti Ti Ti Ti Ti Ti Ti Ti Ti Ti Ti Ti Ti Ti Ti Ti Ti Ti Ti Ti Ti Ti Ti Ti Ti Ti Ti Ti Ti Ti Ti Ti Ti", "lowest_form_A": [[2.98, 4.45, 0.02], [4.49, 6.99, 0.69], [3.0, 0.48, 1.34], [0.03, 0.4, 1.38], [3.02, 0.4, 23.81], [0.0, 0.48, 23.84], [1.49, 6.99, 24.5], [5.97, 4.45, 25.17], [2.98, 13.43, 0.02], [4.49, 15.97, 0.69], [3.0, 9.46, 1.34], [0.03, 9.38, 1.38], [3.02, 9.38, 23.81], [0.0, 9.46, 23.84], [1.49, 15.97, 24.5], [5.97, 13.43, 25.17], [4.51, 8.87, 0.07], [3.05, 2.56, 0.81], [1.46, 4.84, 1.36], [4.5, 5.07, 1.37], [1.5, 5.07, 23.82], [4.45, 4.84, 23.83], [0.05, 2.56, 24.38], [1.52, 8.87, 25.12], [4.51, 17.85, 0.07], [3.05, 11.54, 0.81], [1.46, 13.82, 1.36], [4.5, 14.05, 1.37], [1.5, 14.05, 23.82], [4.45, 13.82, 23.83], [0.05, 11.54, 24.38], [1.52, 17.85, 25.12], [1.55, 2.98, 2.06], [4.43, 3.01, 2.07], [2.97, 5.5, 2.75], [0.01, 5.48, 2.75], [4.49, 7.99, 3.47], [1.49, 7.99, 3.48], [2.99, 1.51, 4.15], [0.01, 1.5, 4.16], [1.48, 4.0, 4.86], [4.5, 3.99, 4.87], [2.99, 6.49, 5.58], [0.0, 6.5, 5.56], [1.49, 0.02, 6.27], [4.49, 0.02, 6.26], [2.99, 2.52, 6.97], [-0.0, 2.51, 6.97], [4.47, 5.01, 7.67], [1.48, 5.0, 7.66], [2.99, 7.5, 8.41], [5.95, 7.5, 8.38], [1.5, 1.03, 9.07], [4.49, 1.05, 9.08], [3.0, 3.51, 9.86], [0.01, 3.52, 9.81], [4.47, 5.99, 10.4], [1.43, 6.01, 10.49], [2.99, 8.58, 11.21], [5.98, 8.57, 11.2], [4.49, 1.93, 13.28], [0.01, 4.54, 12.57], [2.99, 4.49, 12.61], [1.48, 1.94, 13.32], [3.0, 8.47, 13.95], [5.97, 8.48, 13.97], [4.49, 5.97, 14.64], [1.58, 5.94, 14.71], [3.0, 3.46, 15.39], [5.99, 3.47, 15.39], [1.49, 0.99, 16.12], [4.5, 0.98, 16.11], [3.0, 7.46, 16.79], [5.97, 7.46, 16.81], [4.49, 4.96, 17.53], [1.52, 4.97, 17.51], [3.0, 2.48, 18.21], [5.99, 2.47, 18.22], [4.5, -0.01, 18.91], [1.5, -0.01, 18.92], [3.0, 6.47, 19.62], [5.98, 6.46, 19.63], [1.51, 3.97, 20.31], [4.48, 3.98, 20.32], [3.0, 1.48, 21.04], [0.01, 1.49, 21.03], [4.49, 7.97, 21.71], [1.5, 7.98, 21.72], [3.0, 5.46, 22.44], [5.96, 5.49, 22.44], [1.44, 3.0, 23.11], [4.54, 2.98, 23.13], [1.55, 11.96, 2.06], [4.43, 11.98, 2.08], [2.96, 14.48, 2.75], [0.01, 14.46, 2.76], [4.49, 16.97, 3.47], [1.49, 16.97, 3.48], [2.99, 10.48, 4.15], [0.0, 10.48, 4.16], [1.48, 12.97, 4.87], [4.5, 12.97, 4.87], [2.98, 15.47, 5.56], [-0.01, 15.47, 5.58], [1.49, 8.99, 6.28], [4.48, 8.99, 6.29], [2.98, 11.49, 6.97], [-0.0, 11.5, 6.98], [4.5, 13.98, 7.62], [1.49, 13.98, 7.65], [2.99, 16.49, 8.35], [6.0, 16.48, 8.38], [1.48, 9.99, 9.09], [4.48, 9.99, 9.09], [2.97, 12.5, 9.8], [-0.02, 12.49, 9.86], [4.56, 14.98, 10.44], [1.46, 14.98, 10.35], [2.97, 17.56, 11.17], [5.98, 17.54, 11.24], [4.48, 10.98, 11.89], [0.0, 13.48, 12.61], [2.99, 13.66, 12.59], [1.54, 10.94, 13.3], [3.0, 17.46, 14.06], [5.99, 17.48, 14.0], [4.53, 14.94, 14.83], [1.41, 14.92, 14.75], [3.02, 12.45, 15.37], [5.98, 12.45, 15.36], [1.52, 9.94, 16.1], [4.49, 9.96, 16.11], [3.0, 16.44, 16.84], [6.02, 16.44, 16.82], [4.51, 13.94, 17.52], [1.47, 13.94, 17.54], [3.0, 11.46, 18.2], [5.99, 11.46, 18.21], [4.49, 8.96, 18.93], [1.51, 8.96, 18.92], [3.0, 15.44, 19.62], [5.99, 15.44, 19.61], [1.51, 12.95, 20.32], [4.48, 12.95, 20.32], [3.0, 10.46, 21.03], [0.01, 10.46, 21.04], [4.49, 16.95, 21.72], [1.5, 16.95, 21.72], [3.0, 14.44, 22.43], [5.96, 14.46, 22.44], [1.44, 11.98, 23.12], [4.54, 11.95, 23.13], [5.93, 7.45, 2.13], [3.05, 7.5, 2.13], [1.48, 1.0, 2.68], [4.52, 1.02, 2.72], [5.97, 3.47, 3.4], [3.0, 3.53, 3.53], [1.48, 5.99, 4.14], [4.48, 5.97, 4.18], [0.01, 8.49, 4.86], [2.98, 8.49, 4.87], [4.48, 2.01, 5.57], [1.48, 2.0, 5.56], [0.01, 4.49, 6.26], [2.98, 4.51, 6.27], [1.5, 7.01, 6.99], [4.48, 7.0, 7.0], [0.0, 0.53, 7.68], [3.0, 0.52, 7.68], [4.48, 3.04, 8.43], [1.5, 3.02, 8.41], [-0.03, 5.48, 9.06], [2.93, 5.5, 9.11], [4.47, 7.9, 9.88], [1.54, 7.99, 9.89], [6.0, 1.49, 10.37], [1.48, 0.03, 12.63], [4.48, 4.26, 11.18], [1.52, 4.16, 11.21], [6.02, 6.41, 13.36], [4.5, 0.03, 12.67], [2.96, -2.41, 11.43], [2.95, 6.38, 13.4], [4.49, 3.87, 13.97], [1.47, 3.89, 13.97], [3.0, 1.47, 14.64], [0.07, 1.46, 14.74], [4.47, 7.99, 15.34], [1.47, 7.94, 15.33], [0.06, 5.48, 16.06], [3.05, 5.47, 16.12], [4.5, 2.95, 16.81], [1.5, 2.98, 16.79], [6.02, 0.49, 17.5], [2.98, 0.49, 17.53], [1.51, 6.96, 18.2], [4.5, 6.97, 18.21], [5.98, 4.48, 18.9], [3.0, 4.45, 18.93], [1.51, 1.98, 19.62], [4.5, 1.98, 19.62], [5.98, 8.48, 20.31], [3.0, 8.48, 20.33], [1.5, 5.95, 21.02], [4.49, 5.97, 21.05], [5.99, 3.51, 21.66], [2.99, 3.46, 21.78], [1.53, 1.01, 22.47], [4.48, 0.99, 22.5], [0.06, 7.5, 23.06], [2.94, 7.44, 23.06], [5.93, 16.43, 2.13], [3.05, 16.48, 2.13], [1.48, 9.98, 2.69], [4.52, 10.0, 2.73], [5.98, 12.45, 3.4], [2.99, 12.51, 3.53], [1.49, 14.97, 4.14], [4.48, 14.95, 4.15], [-0.0, 17.46, 4.86], [2.98, 17.47, 4.87], [4.48, 10.97, 5.55], [1.5, 10.98, 5.56], [0.0, 13.46, 6.24], [2.98, 13.48, 6.28], [1.49, 15.98, 6.97], [4.49, 15.98, 6.95], [-0.02, 9.5, 7.68], [2.97, 9.5, 7.7], [4.48, 12.0, 8.37], [1.48, 12.0, 8.42], [0.02, 14.47, 9.07], [3.03, 14.46, 8.99], [4.52, 17.04, 9.75], [1.39, 17.01, 9.79], [5.9, 10.53, 10.43], [3.05, 10.53, 10.44], [4.47, 12.88, 11.22], [1.45, 13.19, 11.19], [5.95, 15.45, 11.82], [4.49, 9.09, 12.49], [1.5, 9.06, 12.65], [3.02, 15.48, 13.77], [4.55, 13.16, 13.98], [1.54, 12.83, 13.97], [2.94, 10.43, 14.75], [0.0, 10.5, 14.64], [4.57, 16.96, 15.43], [1.47, 16.98, 15.47], [-0.04, 14.45, 16.08], [2.97, 14.41, 16.21], [4.5, 11.96, 16.76], [1.5, 11.95, 16.8], [5.96, 9.46, 17.52], [3.02, 9.45, 17.52], [1.5, 15.95, 18.23], [4.5, 15.95, 18.21], [5.98, 13.46, 18.9], [3.0, 13.43, 18.95], [1.49, 10.96, 19.62], [4.49, 10.96, 19.61], [5.99, 17.44, 20.31], [3.0, 17.44, 20.34], [1.5, 14.93, 21.03], [4.49, 14.95, 21.04], [5.99, 12.49, 21.66], [2.99, 12.43, 21.79], [1.53, 9.99, 22.47], [4.47, 9.97, 22.51], [0.06, 16.47, 23.06], [2.94, 16.42, 23.06], [2.96, 1.49, 10.35]], "top_of_the_easiest_route_A": [[2.98, 4.45, 0.02], [4.49, 6.99, 0.69], [3.0, 0.48, 1.34], [0.03, 0.4, 1.38], [3.02, 0.4, 23.81], [0.0, 0.48, 23.84], [1.49, 6.99, 24.5], [5.97, 4.45, 25.17], [2.98, 13.43, 0.02], [4.49, 15.97, 0.69], [3.0, 9.46, 1.34], [0.03, 9.38, 1.38], [3.02, 9.38, 23.81], [0.0, 9.46, 23.84], [1.49, 15.97, 24.5], [5.97, 13.43, 25.17], [4.51, 8.87, 0.07], [3.05, 2.56, 0.81], [1.46, 4.84, 1.36], [4.5, 5.07, 1.37], [1.5, 5.07, 23.82], [4.45, 4.84, 23.83], [0.05, 2.56, 24.38], [1.52, 8.87, 25.12], [4.51, 17.85, 0.07], [3.05, 11.54, 0.81], [1.46, 13.82, 1.36], [4.5, 14.05, 1.37], [1.5, 14.05, 23.82], [4.45, 13.82, 23.83], [0.05, 11.54, 24.38], [1.52, 17.85, 25.12], [1.56, 2.97, 2.07], [4.43, 3.0, 2.08], [2.97, 5.48, 2.76], [0.01, 5.46, 2.76], [4.5, 7.96, 3.47], [1.5, 7.96, 3.47], [3.0, 1.48, 4.15], [0.02, 1.48, 4.16], [1.5, 3.97, 4.88], [4.51, 3.96, 4.88], [3.0, 6.45, 5.58], [0.01, 6.46, 5.57], [1.49, -0.04, 6.26], [4.5, -0.04, 6.24], [3.0, 2.47, 6.98], [0.0, 2.47, 6.97], [4.49, 4.95, 7.71], [1.52, 4.96, 7.7], [3.01, 7.44, 8.4], [5.99, 7.44, 8.4], [1.46, 0.94, 9.03], [4.51, 0.91, 8.99], [3.0, 3.43, 9.95], [0.02, 3.48, 9.8], [4.56, 6.01, 10.45], [1.44, 6.04, 10.48], [2.97, 8.57, 11.21], [5.99, 8.45, 11.24], [4.44, 2.12, 13.38], [-0.02, 4.54, 12.58], [2.9, 4.6, 12.7], [1.45, 2.03, 13.47], [2.97, 8.55, 13.93], [5.95, 8.63, 14.0], [4.41, 6.07, 14.72], [1.52, 6.04, 14.73], [2.98, 3.56, 15.46], [5.98, 3.57, 15.43], [1.47, 1.03, 16.14], [4.5, 1.03, 16.13], [2.98, 7.54, 16.79], [5.97, 7.53, 16.79], [4.49, 5.04, 17.52], [1.47, 5.04, 17.53], [2.99, 2.53, 18.23], [5.98, 2.53, 18.23], [4.48, 0.03, 18.91], [1.49, 0.03, 18.92], [2.98, 6.51, 19.61], [5.98, 6.51, 19.62], [1.5, 4.0, 20.32], [4.47, 4.01, 20.32], [3.0, 1.51, 21.04], [-0.0, 1.51, 21.04], [4.49, 8.0, 21.71], [1.49, 8.0, 21.72], [3.0, 5.48, 22.44], [5.96, 5.5, 22.44], [1.44, 3.01, 23.11], [4.54, 2.99, 23.13], [1.55, 11.95, 2.06], [4.44, 11.97, 2.07], [2.97, 14.46, 2.75], [0.01, 14.44, 2.76], [4.49, 16.95, 3.47], [1.5, 16.94, 3.47], [3.01, 10.46, 4.15], [0.01, 10.46, 4.15], [1.49, 12.94, 4.87], [4.51, 12.94, 4.88], [2.99, 15.43, 5.57], [0.0, 15.43, 5.58], [1.52, 8.94, 6.25], [4.5, 8.94, 6.26], [3.02, 11.45, 6.96], [0.02, 11.44, 6.98], [4.48, 13.95, 7.67], [1.51, 13.94, 7.69], [2.98, 16.42, 8.38], [6.0, 16.43, 8.37], [1.57, 9.92, 9.01], [4.51, 9.95, 9.07], [3.0, 12.45, 9.8], [0.08, 12.36, 9.82], [4.54, 14.93, 10.48], [1.44, 14.94, 10.49], [2.98, 17.46, 11.17], [5.98, 17.43, 11.2], [4.51, 10.95, 11.85], [0.08, 13.57, 12.65], [3.03, 13.51, 12.63], [1.5, 11.04, 13.35], [2.98, 17.49, 13.96], [5.96, 17.6, 13.97], [4.42, 15.01, 14.7], [1.55, 15.0, 14.71], [3.01, 12.51, 15.4], [5.94, 12.52, 15.43], [1.49, 10.02, 16.1], [4.47, 10.02, 16.12], [2.98, 16.5, 16.78], [5.97, 16.51, 16.79], [4.49, 14.01, 17.52], [1.47, 14.01, 17.51], [2.98, 11.5, 18.22], [5.98, 11.5, 18.23], [4.48, 9.0, 18.93], [1.49, 9.01, 18.92], [2.99, 15.49, 19.61], [5.97, 15.49, 19.62], [1.5, 12.98, 20.32], [4.47, 12.99, 20.32], [2.99, 10.49, 21.03], [-0.0, 10.49, 21.04], [4.49, 16.97, 21.71], [1.49, 16.98, 21.72], [3.0, 14.46, 22.43], [5.96, 14.48, 22.44], [1.44, 11.99, 23.11], [4.54, 11.96, 23.13], [5.94, 7.44, 2.13], [3.06, 7.49, 2.13], [1.48, 0.99, 2.69], [4.53, 1.01, 2.72], [5.98, 3.45, 3.4], [3.0, 3.51, 3.53], [1.49, 5.96, 4.15], [4.49, 5.94, 4.18], [0.02, 8.46, 4.84], [3.0, 8.45, 4.87], [4.49, 1.98, 5.58], [1.5, 1.97, 5.56], [0.02, 4.44, 6.25], [3.0, 4.47, 6.33], [1.52, 6.94, 6.99], [4.5, 6.95, 7.0], [0.02, 0.47, 7.66], [3.01, 0.45, 7.66], [4.49, 2.98, 8.46], [1.49, 2.97, 8.38], [-0.0, 5.46, 9.0], [3.06, 5.46, 9.2], [4.47, 7.96, 9.84], [1.56, 7.92, 9.86], [6.04, 1.26, 10.21], [2.98, 1.36, 10.22], [2.86, 2.64, 12.35], [1.41, 4.23, 11.12], [5.9, 6.36, 11.74], [4.46, 0.16, 12.54], [1.51, 0.1, 12.6], [2.95, 6.44, 13.44], [4.47, 4.15, 14.07], [1.36, 4.09, 14.03], [2.99, 1.48, 14.79], [0.08, 1.56, 14.79], [4.49, 8.04, 15.31], [1.44, 8.02, 15.33], [-0.01, 5.55, 16.05], [2.98, 5.53, 16.2], [4.5, 3.05, 16.84], [1.48, 3.06, 16.84], [5.98, 0.55, 17.49], [2.97, 0.53, 17.52], [1.48, 7.03, 18.2], [4.49, 7.02, 18.2], [5.97, 4.54, 18.89], [2.99, 4.5, 18.94], [1.5, 2.01, 19.63], [4.48, 2.01, 19.62], [5.97, 8.5, 20.31], [2.99, 8.51, 20.33], [1.49, 5.98, 21.03], [4.48, 6.0, 21.05], [5.99, 3.54, 21.66], [2.98, 3.48, 21.79], [1.53, 1.02, 22.47], [4.47, 1.01, 22.5], [0.06, 7.51, 23.06], [2.94, 7.45, 23.06], [5.94, 16.41, 2.12], [3.05, 16.47, 2.12], [1.48, 9.97, 2.69], [4.52, 9.98, 2.73], [5.98, 12.43, 3.4], [3.0, 12.49, 3.52], [1.49, 14.94, 4.15], [4.49, 14.92, 4.16], [0.01, 17.43, 4.84], [2.99, 17.43, 4.87], [4.5, 10.95, 5.56], [1.51, 10.94, 5.55], [0.01, 13.41, 6.27], [2.99, 13.46, 6.3], [1.5, 15.92, 6.98], [4.5, 15.92, 6.96], [0.02, 9.42, 7.6], [3.01, 9.45, 7.68], [4.52, 11.97, 8.4], [1.53, 11.94, 8.38], [-0.01, 14.36, 9.06], [3.0, 14.46, 9.15], [4.43, 16.9, 9.82], [1.49, 16.89, 9.86], [5.95, 10.44, 10.44], [3.09, 10.48, 10.42], [4.48, 12.88, 11.23], [1.62, 13.11, 11.22], [5.89, 15.43, 11.76], [4.48, 9.09, 12.53], [1.44, 9.19, 12.63], [2.94, 15.44, 13.41], [4.5, 13.16, 14.0], [1.51, 12.96, 14.01], [2.91, 10.5, 14.77], [-0.05, 10.59, 14.67], [4.51, 16.97, 15.3], [1.45, 16.96, 15.34], [-0.01, 14.55, 16.03], [2.98, 14.48, 16.17], [4.47, 12.01, 16.79], [1.5, 12.02, 16.82], [5.96, 9.51, 17.51], [3.0, 9.5, 17.54], [1.5, 16.0, 18.21], [4.47, 16.01, 18.2], [5.97, 13.52, 18.9], [2.99, 13.48, 18.95], [1.48, 11.0, 19.62], [4.48, 11.0, 19.61], [5.98, 17.47, 20.31], [2.99, 17.48, 20.33], [1.49, 14.96, 21.02], [4.47, 14.98, 21.04], [5.98, 12.51, 21.66], [2.98, 12.46, 21.79], [1.53, 10.0, 22.47], [4.47, 9.98, 22.51], [0.06, 16.48, 23.06], [2.94, 16.43, 23.06], [5.27, 3.06, 11.71]]}, "run_times": ["search for forms and paths on the learned potential PET-MAD (273 atoms): 12,562 s on 16 vCPUs (Intel Xeon).", "r²SCAN relaxations of forms, paths and saddles in the DFT code, 16 runs (273 atoms): 23 to 250 s each on one H100.", "force constants on the learned potential PET-MAD, from which DFT's optimiser starts, 14 runs (273 atoms): 91 to 612 s each on 8 vCPUs (AMD EPYC, Intel Xeon).", "search for forms and paths on the learned potential PET-MAD, 20 runs (129 to 273 atoms): 2 to 2,680 s each on 8 vCPUs (AMD EPYC, Intel Xeon).", "r²SCAN single point, with a search for lower electronic states, in the DFT code, 29 runs (129 to 433 atoms): 37 to 156 s each on one H100.", "PBEsol stresses of the perfect crystal, for its lattice, in the DFT code (2 atoms): 5 s on 16 vCPUs (AMD EPYC).", "PBEsol single point, with a search for lower electronic states, in the DFT code, 7 runs (129 to 273 atoms): 23 to 56 s each on one H100.", "RPBE stresses of the perfect crystal, for its lattice, in the DFT code (2 atoms): 5 s on 16 vCPUs (AMD EPYC).", "RPBE single point, with a search for lower electronic states, in the DFT code, 7 runs (129 to 273 atoms): 22 to 67 s each on one H100.", "r²SCAN relaxations of forms, paths and saddles in the DFT code, 17 runs (129 atoms): 213 to 5,205 s each on 8 vCPUs (AMD EPYC, AMD EPYC 9755).", "r²SCAN single point, with a search for lower electronic states, in the DFT code (128 atoms): 316 s on 16 vCPUs (AMD EPYC).", "PBEsol single point, with a search for lower electronic states, in the DFT code (128 atoms): 151 s on 16 vCPUs (AMD EPYC).", "RPBE single point, with a search for lower electronic states, in the DFT code (128 atoms): 141 s on 16 vCPUs (AMD EPYC).", "r²SCAN relaxation (129 atoms): 220 s on 8 vCPUs (AMD EPYC 9755).", "r²SCAN relaxation (433 atoms): 22 s on one H100."]}